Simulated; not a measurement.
{"formula": "Sc6Zn2Al", "space_group": "Immm", "property": "orbital make-up of the electronic states", "method": {"name": "r²SCAN, with Löwdin's projections of the states", "program": "our DFT code", "known_error": "In our tests on 61 crystals, our DFT code and VASP agreed within 0.05 eV on a centre and 1 point on a share nine times in ten, but another choice of orbitals often changes a share by 10 to 60% of itself, and typically moves a centre by 0.1 eV, or by 0.3 for an early metal's d and 0.7 for a metal's p."}, "notes": ["Our DFT code projects the states on free atoms' orbitals, made orthogonal by Löwdin's method, and our own script averages over energy, so counts and shares are approximate.", "A shell's centre is the mean energy of the middle 80% of its filled states, over all its element's atoms, and its marks are the means around their 10% and 90% points. Its count includes its share of the bonds, so a formally empty shell has one too.", "In our tests against measurement (in arXiv:1505.05245 and arXiv:2007.11150), r²SCAN put the d states of Zn and Cd 1.6 to 3.2 eV too high.", "Energies are from the Fermi level, and states are counted down to −17 eV. A shell may have gaps between its marks, so its centre is a mean and needn't be a level. Weight in a distant band can pull a mark far out, and the centre too.", "Densities of states are of both spins, and are converged to about 5%, except beside narrow peaks and in dips. Those at the Fermi level are averaged over about 0.1 eV, so beside a steep edge they take in its tail.", "The rest of the states lies in shells that aren't named, such as most elements' outer s, or in no orbital, as between the atoms. Most metals' empty p shells aren't projected on, so their neighbours' counts and shares take in part of that weight.", "The d shell of Sc is wide enough to take in part of the neighbours' states, so its weight in the filled states and at the Fermi level can be too high."], "values": {"filled_shells": {"Sc 3d": {"electrons_per_atom": 1.9, "centre_eV": -1.11, "lower_mark_eV": -3.6, "upper_mark_eV": -0.2}, "Zn 3d": {"electrons_per_atom": 9.9, "centre_eV": -7.31, "lower_mark_eV": -7.7, "upper_mark_eV": -7.1}, "Al 3p": {"electrons_per_atom": 3.0, "centre_eV": -1.92, "lower_mark_eV": -3.7, "upper_mark_eV": -0.7}}, "states_at_the_fermi_level_per_eV_per_atom": 0.89, "mean_states_per_eV_per_atom_in_ranges_from_the_fermi_level": {"−1.5 to 0 eV": 0.9, "−0.3 to 0 eV": 0.85, "0 to 0.3 eV": 0.91, "0 to 1.5 eV": 1.21}, "shares_at_the_fermi_level_percent": {"Sc 3d": 81, "Al 3p": 3, "the rest": 16}, "states_at_the_fermi_level_per_eV_per_atom_of_its_element": {"Sc 3d": 1.07, "Zn 3d": 0.019, "Al 3p": 0.21}}, "structure": {"cell": {"a": 8.959, "b": 9.167, "c": 9.369}, "sites": [["Sc", "8l", 0, 0.2188, 0.1814], ["Sc", "8m", 0.2989, 0, 0.2438], ["Sc", "8n", 0.3183, 0.2711, 0], ["Zn", "4e", 0.1404, 0, 0], ["Zn", "4i", 0, 0, 0.3709], ["Al", "2b", 0, 0.5, 0.5], ["Al", "2d", 0.5, 0, 0.5]], "relaxed_in": "r²SCAN", "starting_structure": "a calculated one from the Alexandria database"}, "ground_state": {"method": "r²SCAN", "program": "our DFT code", "energy_above_hull_meV_per_atom": 58, "magnetic_order": "none"}, "notes_on_the_results": {"notes": ["Within 1.5 eV of the Fermi level the density of states, per eV and atom and averaged over about 0.1 eV, is highest (1.56) at +1.10 eV. Within 1.5 eV of the Fermi level it is lowest (0.69) at the lower end of that range."]}, "run_times": {"this_property": ["Our DFT code, r²SCAN single point with density of states (18 atoms, 6×6×6 k-mesh, 10×10×10 k-mesh for the density of states): 55 s on 16 vCPUs (AMD EPYC)."]}}